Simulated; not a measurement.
{"property": "energy of a planar fault", "host": "InN", "host_structure": "wurtzite", "fault": "prismatic stacking fault on (1 1 -2 0), with a shift of 1/2[1 -1 0 1]", "series": ["The prismatic stacking fault on (1 1 -2 0), with a shift of 1/2[1 -1 0 1] in wurtzite crystals", "Planar faults in wurtzite InN"], "definition": "The energy is the excess over the perfect crystal, for each unit of the fault's area.", "method": "r²SCAN, with plane waves and PAW, in a periodic cell of 68 atoms with no vacuum, and one fault in its 30 Å. The learned potential PET-MAD relaxed 4 shaken starts, and 4 in cells doubled in the plane. r²SCAN relaxed the ideal structure, the potential's lowest and a shake of the best, with the atoms and the cell's third vector free. No atom was added or removed. The plane waves faded out smoothly about a cutoff of 510 eV, with Gaussian smearing of 0.01 eV, and energies are taken to zero width. It was relaxed on 5×5×1 (generalised) k-points, and its energy is on 8×8×1. The DFT code's search for lower electronic states ran on each final structure, and included magnetic ones. HSE06, PBEsol and LDA repeated it as single points on r²SCAN's structures, at 480, 480 and 480 eV. The structures were scaled by 0.998 for PBEsol and 0.988 for LDA, which brings the pure host to that functional's own volume. HSE06 took the coarser mesh, and its energies add r²SCAN's change from that to the finer one. TASK gave band edges alone. There is no spin–orbit coupling, and no vibration or temperature. Neighbours are listed out to 2.64 Å, or to 1.22 times the nearest one's distance if that is more.", "known_errors": "Boundaries of this sort haven't been checked against measurements. Cells half as long again moved 14 faults' energies by 1.2 mJ/m² (0.5%) on average, and at most by 9 (2.5%). A search with about three times the starts changed none of 19 boundaries drawn at random.", "fault_energy_mJ_per_m2": {"r2SCAN": 660, "HSE06": 646, "PBEsol": 627, "LDA": 675}, "agreement": "The methods agree on the sign. They span 48, or 7% of their mean size.", "band_edges": {"about": "These are one-electron levels of the repeated cell, with no exciton. Each shift is from the perfect crystal's edge, aligned by the atoms' potentials midway between faults, and a narrowing over the gap means that the bands overlap. r²SCAN looked for the edges at the crystal's valleys and along lines of the plane's zone, and the other functionals took its best k-points, which are in the cell's first two reciprocal vectors. A share is a level's within 4 Å of a fault's middle, where 24% of the atoms lie. A level that the fault binds weakly or repels depends on the faults' spacing. A shift away from the gap comes from the repetition, and a lone fault has none. Against 12 measured falls of an exciton's energy at stacking faults, HSE06's narrowing had a median error of 23% (0.03 eV). It was within 15% for six of seven faults in 4H-SiC and 78% too large for the (4,1) fault, and 31 to 52% too small in GaN, ZnO and GaAs. Other boundaries' levels weren't checked. Cells half as long again moved five narrowings by 0.02 eV (14%) on average, and more than doubled 3C-SiC's, which is polar.", "HSE06": {"perfect_gap_eV": 0.675, "narrowing_eV": 0.019, "last_filled_level": {"shift_eV": 0.036, "share_near_a_fault": 0.48, "k_in_the_plane": [0.0, 0.0]}, "first_empty_level": {"shift_eV": 0.016, "share_near_a_fault": 0.22, "k_in_the_plane": [0.0, 0.0]}}, "r2SCAN": {"perfect_gap_eV": 0.08, "narrowing_eV": 0.022, "last_filled_level": {"shift_eV": 0.041, "share_near_a_fault": 0.5, "k_in_the_plane": [0.0, 0.0]}, "first_empty_level": {"shift_eV": 0.019, "share_near_a_fault": 0.25, "k_in_the_plane": [0.0, 0.0]}}, "TASK": {"perfect_gap_eV": 0.597, "narrowing_eV": 0.026, "last_filled_level": {"shift_eV": 0.046, "share_near_a_fault": 0.52, "k_in_the_plane": [0.0, 0.0]}, "first_empty_level": {"shift_eV": 0.019, "share_near_a_fault": 0.22, "k_in_the_plane": [0.0, 0.0]}}, "agreement_on_the_narrowing": "The methods agree on the sign. They span 0.007, or 31% of their mean size."}, "at_the_fault_r2SCAN": {"energy_for_each_cell_of_the_plane_meV": 1447.7, "area_of_that_cell_ang2": 35.16, "on_the_coarser_mesh_mJ_per_m2": 660, "expansion_along_the_normal_ang": 0.224, "nearest_inequivalent_atoms": [{"element": "N", "height_ang": -4.55, "neighbours_ang": "2 In at 2.159, 2 In at 2.167", "bader_charge_e": -1.55}, {"element": "N", "height_ang": 1.02, "neighbours_ang": "1 In at 2.124, 1 In at 2.166, 1 In at 2.173, 1 In at 2.237", "bader_charge_e": -1.55}, {"element": "In", "height_ang": 1.03, "neighbours_ang": "1 N at 2.127, 1 N at 2.166, 1 N at 2.173, 1 N at 2.237", "bader_charge_e": 1.53}, {"element": "In", "height_ang": 2.76, "neighbours_ang": "1 N at 2.124, 1 N at 2.155, 2 N at 2.165", "bader_charge_e": 1.56}, {"element": "N", "height_ang": 2.79, "neighbours_ang": "1 In at 2.127, 1 In at 2.155, 2 In at 2.164", "bader_charge_e": -1.54}, {"element": "N", "height_ang": 4.54, "neighbours_ang": "2 In at 2.159, 2 In at 2.167", "bader_charge_e": -1.55}, {"element": "In", "height_ang": 4.55, "neighbours_ang": "2 N at 2.159, 2 N at 2.166", "bader_charge_e": 1.56}]}, "starts_on_the_coarser_mesh_r2SCAN": [{"start": "the ideal structure", "atoms": 68, "energy_mJ_per_m2": 660, "sideways_move_from_the_ideal_ang": 0.0, "ended": "as the one given"}, {"start": "the potential's lowest", "atoms": 68, "energy_mJ_per_m2": 660, "sideways_move_from_the_ideal_ang": 0.0}, {"start": "a shake of the best", "atoms": 68, "energy_mJ_per_m2": 660, "sideways_move_from_the_ideal_ang": 0.0}], "perfect_crystal_r2SCAN": {"space_group": "P6_3mc (186)", "unstrained_cell_to_which_the_indices_refer": {"a_ang": 3.548, "b_ang": 3.548, "c_ang": 5.722, "alpha": 90.0, "beta": 90.0, "gamma": 120.0}, "bulk_modulus_at_fixed_shape_and_sites_GPa": 140, "unstrained_gap_eV": 0.08, "atoms": [{"element": "In", "neighbours_ang": "3 N at 2.161, 1 N at 2.171", "bader_charge_e": 1.55}, {"element": "N", "neighbours_ang": "3 In at 2.161, 1 In at 2.171", "bader_charge_e": -1.55}]}, "structure_r2SCAN": {"space_group": "Aem2 (39)", "cell_ang": [[5.722, 0.0, 0.0], [0.0, 6.145, 0.0], [-2.861, 0.0, 30.378]], "atoms_ang": ["In 0.003 1.024 0.800", "In 2.864 5.121 0.800", "N 3.554 1.024 0.800", "N 0.693 5.120 0.800", "In 0.003 4.096 2.574", "In 2.864 2.048 2.574", "N 3.554 4.097 2.574", "N 0.693 2.048 2.574", "In 0.003 1.024 4.348", "In 2.864 5.121 4.348", "N 3.554 1.024 4.348", "N 0.693 5.120 4.348", "In 0.003 4.096 6.121", "In 2.864 2.049 6.121", "N 3.554 4.097 6.122", "N 0.693 2.047 6.122", "In 0.003 1.022 7.896", "In 2.864 5.122 7.896", "N 3.555 1.025 7.895", "N 0.694 5.119 7.895", "In 0.001 4.089 9.663", "In 2.862 2.056 9.663", "N 3.555 4.100 9.669", "N 0.694 2.044 9.669", "In 0.010 1.023 11.453", "In 2.871 5.122 11.453", "N 3.568 1.016 11.425", "N 0.707 5.129 11.425", "In 0.022 4.145 13.182", "In 2.883 2.000 13.182", "N 3.579 4.126 13.191", "N 0.718 2.018 13.191", "In 2.883 4.145 15.249", "In 0.022 2.000 15.249", "N 0.718 4.126 15.240", "N 3.579 2.018 15.240", "In 2.871 1.023 16.978", "In 0.010 5.122 16.978", "N 0.707 1.016 17.006", "N 3.568 5.129 17.006", "In 2.862 4.089 18.768", "In 0.001 2.056 18.768", "N 0.694 4.100 18.762", "N 3.555 2.044 18.762", "In 2.864 1.022 20.535", "In 0.003 5.122 20.535", "N 0.694 1.025 20.536", "N 3.555 5.119 20.536", "In 2.864 4.096 22.310", "In 0.003 2.049 22.310", "N 0.693 4.097 22.309", "N 3.554 2.047 22.309", "In 2.864 1.024 24.083", "In 0.003 5.121 24.083", "N 0.693 1.024 24.083", "N -2.168 5.120 24.083", "In 2.864 4.096 25.857", "In 0.003 2.048 25.857", "N 0.693 4.097 25.857", "N -2.168 2.048 25.857", "In 2.864 1.024 27.631", "In 0.003 5.121 27.631", "N 0.693 1.024 27.631", "N -2.168 5.120 27.631", "In 2.864 4.096 29.405", "In 0.003 2.048 29.405", "N 0.693 4.096 29.405", "N -2.168 2.048 29.405"]}, "run_times": ["r²SCAN relaxation of the perfect crystal, in the DFT code (4 atoms): 14 s on 8 vCPUs (AMD EPYC).", "a search of a boundary's structures on the learned potential PET-MAD (68 atoms): 54 s on 16 vCPUs (Intel Xeon).", "r²SCAN relaxation of a fault, with single points of it and of the perfect crystal, in the DFT code (68 atoms): 1,817 s on 16 vCPUs (Intel Xeon).", "HSE06 single points on r²SCAN's structures, in the DFT code (68 atoms): 1,881 s on 16 vCPUs (AMD EPYC 9755).", "PBEsol search for the perfect crystal's volume, in the DFT code (4 atoms): 5 s on 8 vCPUs (AMD EPYC).", "PBEsol single points on r²SCAN's structures, in the DFT code (68 atoms): 1,027 s on 16 vCPUs (Intel Xeon 6975P-C).", "LDA search for the perfect crystal's volume, in the DFT code (4 atoms): 6 s on 8 vCPUs (AMD EPYC).", "LDA single points on r²SCAN's structures, in the DFT code (68 atoms): 937 s on 16 vCPUs (AMD EPYC 9755).", "TASK single points on r²SCAN's structures, in the DFT code (68 atoms): 1,376 s on 16 vCPUs (AMD EPYC 9755)."]}